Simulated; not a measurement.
{"material": "amorphous Y₀.₈Pr₀.₂O₁.₅ on Si", "family": "amorphous insulators on silicon, germanium and other cubic channels", "design": {"channel": "Si", "host": "Y", "guest": "Pr", "share": 0.2, "nitrogen": 0}, "what": "one periodic stack of amorphous Y₀.₈Pr₀.₂O₁.₅ and Si(001), with two interfaces", "formula": "Pr9Y35O82Si88", "method": "A stack is periodic, with two abrupt interfaces on Si(001), and has no native oxide, interlayer, hydrogen or fixed charge. The insulator has just enough extra anions to take the electrons of the faces' cut bonds. The insulator was melted and quenched between the faces by the learned potential PET-MAD, with every mass set to 25 u, under restraints that keep the channel whole, its back bonds free of anions, the anions apart and the film unpolarised. Then r²SCAN relaxed it for up to about eight steps at one k-point, with the channel's inner planes held, and lined up the two sides by the potentials at their atoms. The insulator's edges are medians over 6 cells of the glass alone, which PET-MAD quenched and r²SCAN relaxed. They are from PBE0 with 1/ε∞ of exact exchange, in one snapshot of PET-MAD's zero-point and 300 K vibrations. The channel's edges are HSE06's at r²SCAN's lattice, with the valence edge raised as spin–orbit coupling raises r²SCAN's. The code is our DFT code, but for the channel's lattice and spin–orbit shift and the glass's ε∞, which are VASP's.", "check_against_measurements": {"summary": "This method failed its check, against internal photoemission from one group on 12 channels and photoemission from seven groups on silicon. Between channels, a change in the insulator's conduction edge over the channel's valence edge was 0.68 eV off (root mean square), where 0.5 was allowed and predicting no change gives 0.70. A change of insulator was 0.69 eV off for electrons, against 0.64, and 0.87 for holes, against 0.92. Without silica, both were about twice as far off as predicting no change. Against internal photoemission, the conduction edges of insulators other than silica lay 0.5 eV too low on silicon, on average, and 0.5 eV too high on germanium. Barriers for holes were 0.7 eV too high on average, and Al₂O₃'s and HfO₂'s on silicon 0.9 to 2.3 eV too high. Nine of the alloy channels weren't compared, SiGe among them. The channel's gap, which the barrier for electrons subtracts, is unchecked, as are the density, the permittivity and the bonds.", "properties": {}}, "known_limit": "Where our DFT code holds a lanthanide's 4f shell in the core, it uses pslibrary's PAW files with an added f projector. That projector was set by agreement with VASP, so a repeat in VASP isn't wholly independent.", "caveats": ["The potential feels no long-range field, and it sets where the ions near the interface end up, and so the interface's dipole. Melting eight pairs again in r²SCAN moved their mean barriers by up to 0.7 eV, and the standard errors leave that out.", "A stack has a gap if r²SCAN gives it over 0.3 eV at its one k-point. The others are averaged in, and the mean is unsound if they are the majority.", "The learned potential treated Pr as La. DFT has Pr with its 4f shell in the core, so the edges leave out any 4f levels.", "By our own rule, a cell is partly crystallised if its cations' strongest Bragg peak is over half a perfect crystal's. Glassy ones have 0.15 to 0.4 of it, and some lie between.", "The hybrid's gaps of these glasses can miss those of real films by about 2 eV either way. Silica's is 9.9 eV against a measured 8.9 (Afanas'ev and Stesmans, 2000)."], "against_photoemission": "This very pair wasn't compared. In the check's Y₂O₃ on Si, the insulator's conduction edge over the channel's valence edge is 0.13 eV below the median of 2 series of measurements (whose values span 0.4 eV), and the barrier for holes is 0.14 eV below the median of 2 series of measurements (whose values span 0.8 eV). This design may miss by another amount.", "this_stack": {"electron_barrier_ev": 2.761, "hole_barrier_ev": 1.555, "r2scan_gap_at_one_k_point_ev": 0.308}, "mean_of_all_stacks": {"electron_barrier_ev": 1.777, "hole_barrier_ev": 2.537, "percent_with_a_gap": 90.0}, "partly_crystallised": false, "strongest_bragg_peak_of_the_cations": 0.358, "mean_atom_of_the_channel_faces": {"bonds_to_insulator_anions": 1.875, "bonds_to_insulator_cations": 0.0, "bonds_along_the_face": 0.125, "share_with_under_four_bonds": 0.0}, "largest_force_left_ev_angstrom": 0.073, "quench_ps": 13.8, "structure_from_learned_potential": {"lattice_angstrom": [[10.88, 0.0, 0.0], [0.0, 10.88, 0.0], [0.0, 0.0, 32.517]], "sites_fractional": [["Si", 0.9945, 0.9727, 0.4181], ["Si", 0.281, 0.2702, 0.4193], ["Si", 0.9567, 0.4658, 0.4179], ["Si", 0.2887, 0.7642, 0.4233], ["Si", 0.4933, 0.9869, 0.4209], ["Si", 0.8029, 0.2951, 0.4153], ["Si", 0.4999, 0.4751, 0.4199], ["Si", 0.7717, 0.7654, 0.413], ["Si", 0.1273, 0.3775, 0.3802], ["Si", 0.3825, 0.1252, 0.3771], ["Si", 0.1382, 0.8656, 0.3778], ["Si", 0.3892, 0.6233, 0.3793], ["Si", 0.6377, 0.3734, 0.3749], ["Si", 0.8879, 0.1266, 0.3784], ["Si", 0.6282, 0.8805, 0.3761], ["Si", 0.8777, 0.6194, 0.3732], ["Si", 0.0075, 0.2525, 0.3355], ["Si", 0.2529, 0.001, 0.3357], ["Si", 0.0057, 0.7498, 0.3345], ["Si", 0.2519, 0.5041, 0.3371], ["Si", 0.5048, 0.2502, 0.3346], ["Si", 0.755, 0.007, 0.3355], ["Si", 0.5037, 0.7515, 0.3351], ["Si", 0.7495, 0.5019, 0.3323], ["Si", 0.125, 0.125, 0.2928], ["Si", 0.375, 0.375, 0.2928], ["Si", 0.125, 0.625, 0.2928], ["Si", 0.375, 0.875, 0.2928], ["Si", 0.625, 0.125, 0.2928], ["Si", 0.875, 0.375, 0.2928], ["Si", 0.625, 0.625, 0.2928], ["Si", 0.875, 0.875, 0.2928], ["Si", 0.0, 0.0, 0.2509], ["Si", 0.25, 0.25, 0.2509], ["Si", 0.0, 0.5, 0.2509], ["Si", 0.25, 0.75, 0.2509], ["Si", 0.5, 0.0, 0.2509], ["Si", 0.75, 0.25, 0.2509], ["Si", 0.5, 0.5, 0.2509], ["Si", 0.75, 0.75, 0.2509], ["Si", 0.125, 0.375, 0.2091], ["Si", 0.375, 0.125, 0.2091], ["Si", 0.125, 0.875, 0.2091], ["Si", 0.375, 0.625, 0.2091], ["Si", 0.625, 0.375, 0.2091], ["Si", 0.875, 0.125, 0.2091], ["Si", 0.625, 0.875, 0.2091], ["Si", 0.875, 0.625, 0.2091], ["Si", 0.0, 0.25, 0.1673], ["Si", 0.25, 0.0, 0.1673], ["Si", 0.0, 0.75, 0.1673], ["Si", 0.25, 0.5, 0.1673], ["Si", 0.5, 0.25, 0.1673], ["Si", 0.75, 0.0, 0.1673], ["Si", 0.5, 0.75, 0.1673], ["Si", 0.75, 0.5, 0.1673], ["Si", 0.125, 0.125, 0.1255], ["Si", 0.375, 0.375, 0.1255], ["Si", 0.125, 0.625, 0.1255], ["Si", 0.375, 0.875, 0.1255], ["Si", 0.625, 0.125, 0.1255], ["Si", 0.875, 0.375, 0.1255], ["Si", 0.625, 0.625, 0.1255], ["Si", 0.875, 0.875, 0.1255], ["Si", 0.9994, 0.9991, 0.0819], ["Si", 0.248, 0.251, 0.0816], ["Si", 0.9972, 0.5004, 0.082], ["Si", 0.2487, 0.7495, 0.0835], ["Si", 0.5048, 0.9958, 0.0843], ["Si", 0.7486, 0.2496, 0.0851], ["Si", 0.4979, 0.5002, 0.0818], ["Si", 0.7504, 0.7489, 0.0808], ["Si", 0.1156, 0.3728, 0.0383], ["Si", 0.3808, 0.1194, 0.0437], ["Si", 0.1242, 0.8702, 0.0397], ["Si", 0.3676, 0.624, 0.0397], ["Si", 0.6228, 0.3662, 0.0421], ["Si", 0.8665, 0.1251, 0.042], ["Si", 0.6251, 0.8761, 0.0383], ["Si", 0.872, 0.6207, 0.0368], ["Si", 0.9603, 0.2663, 0.9979], ["Si", 0.2714, 0.9852, 0.0019], ["Si", 0.0234, 0.7247, 0.9951], ["Si", 0.2258, 0.5143, 0.9967], ["Si", 0.5229, 0.2172, 0.0004], ["Si", 0.7368, 0.0201, 0.9953], ["Si", 0.4688, 0.7744, 0.9994], ["Si", 0.7528, 0.4721, 0.9975], ["O", 0.3532, 0.6294, 0.7462], ["Y", 0.6802, 0.9626, 0.5225], ["O", 0.5781, 0.0926, 0.8223], ["O", 0.837, 0.4726, 0.8277], ["Y", 0.0269, 0.039, 0.5276], ["Y", 0.4443, 0.4312, 0.6005], ["Y", 0.0908, 0.9682, 0.6767], ["O", 0.1143, 0.0983, 0.8867], ["Y", 0.9451, 0.776, 0.5828], ["O", 0.3491, 0.8011, 0.8259], ["O", 0.2605, 0.2955, 0.5986], ["Y", 0.5271, 0.7934, 0.5917], ["O", 0.1241, 0.4765, 0.6789], ["Y", 0.3974, 0.5969, 0.8149], ["O", 0.725, 0.4301, 0.5327], ["O", 0.9112, 0.9219, 0.712], ["Y", 0.7965, 0.9124, 0.6531], ["Pr", 0.7587, 0.5099, 0.6111], ["Y", 0.4395, 0.9758, 0.6911], ["Y", 0.756, 0.6693, 0.8334], ["O", 0.6967, 0.1527, 0.5403], ["O", 0.9608, 0.7047, 0.8288], ["O", 0.3945, 0.3999, 0.8009], ["O", 0.2812, 0.4473, 0.9567], ["O", 0.1773, 0.5542, 0.8266], ["O", 0.3326, 0.7952, 0.5678], ["O", 0.8698, 0.905, 0.5211], ["O", 0.003, 0.1962, 0.9565], ["Y", 0.9441, 0.8315, 0.7735], ["Y", 0.2303, 0.2848, 0.5268], ["O", 0.4341, 0.3364, 0.5383], ["O", 0.0782, 0.6576, 0.6135], ["O", 0.1337, 0.4664, 0.5368], ["O", 0.9744, 0.7843, 0.9524], ["O", 0.9371, 0.3977, 0.5955], ["O", 0.2995, 0.566, 0.5974], ["O", 0.0514, 0.9957, 0.4623], ["Y", 0.2868, 0.4541, 0.7188], ["O", 0.9689, 0.5249, 0.4637], ["O", 0.5575, 0.5013, 0.4643], ["O", 0.5589, 0.7992, 0.5222], ["O", 0.452, 0.7775, 0.6581], ["O", 0.8446, 0.6121, 0.8976], ["O", 0.4202, 0.9717, 0.8789], ["Y", 0.6386, 0.1311, 0.6036], ["O", 0.4603, 0.2668, 0.9591], ["Y", 0.0004, 0.5149, 0.7914], ["Pr", 0.3622, 0.9295, 0.5128], ["Pr", 0.5615, 0.7034, 0.7224], ["O", 0.023, 0.2315, 0.5221], ["O", 0.224, 0.0727, 0.5415], ["O", 0.2818, 0.1511, 0.8092], ["O", 0.1497, 0.7705, 0.6943], ["O", 0.741, 0.7141, 0.4581], ["Y", 0.3228, 0.1002, 0.6018], ["O", 0.7513, 0.8623, 0.7926], ["O", 0.3656, 0.8779, 0.9822], ["O", 0.7667, 0.1136, 0.6546], ["Y", 0.6526, 0.6152, 0.5137], ["Y", 0.2273, 0.6465, 0.5367], ["O", 0.888, 0.8618, 0.4245], ["O", 0.9833, 0.9439, 0.6171], ["O", 0.8409, 0.4869, 0.6759], ["O", 0.0816, 0.3905, 0.8881], ["Y", 0.4576, 0.214, 0.785], ["O", 0.6445, 0.8967, 0.6975], ["O", 0.2575, 0.717, 0.4687], ["Y", 0.1876, 0.2632, 0.9276], ["Y", 0.9411, 0.7378, 0.4869], ["Pr", 0.7258, 0.0506, 0.7421], ["Y", 0.4732, 0.4448, 0.9214], ["O", 0.3887, 0.3749, 0.4251], ["O", 0.7562, 0.265, 0.4603], ["O", 0.5336, 0.1137, 0.7311], ["O", 0.4621, 0.864, 0.7522], ["O", 0.6246, 0.3426, 0.8902], ["O", 0.1172, 0.9238, 0.791], ["Y", 0.0455, 0.986, 0.9345], ["Y", 0.5458, 0.2798, 0.6878], ["O", 0.4756, 0.1302, 0.6461], ["O", 0.8497, 0.6436, 0.5372], ["O", 0.3509, 0.2888, 0.8869], ["O", 0.3837, 0.8827, 0.4311], ["O", 0.6262, 0.1175, 0.9807], ["Y", 0.2629, 0.817, 0.7556], ["Y", 0.2221, 0.3506, 0.8338], ["O", 0.5737, 0.5976, 0.58], ["O", 0.7289, 0.2609, 0.7233], ["O", 0.4406, 0.4507, 0.6744], ["O", 0.0848, 0.7824, 0.5304], ["Pr", 0.888, 0.2829, 0.6782], ["O", 0.6785, 0.5185, 0.9573], ["Y", 0.1802, 0.1657, 0.7481], ["O", 0.5426, 0.0296, 0.4654], ["Pr", 0.8308, 0.3991, 0.8924], ["O", 0.6899, 0.9209, 0.5929], ["O", 0.1256, 0.6199, 0.9796], ["O", 0.5836, 0.6618, 0.7955], ["Pr", 0.5254, 0.1503, 0.8931], ["O", 0.2125, 0.0604, 0.9639], ["O", 0.3448, 0.2638, 0.7268], ["Y", 0.1298, 0.45, 0.6111], ["Y", 0.9842, 0.6318, 0.6806], ["O", 0.9532, 0.6486, 0.7464], ["O", 0.258, 0.994, 0.7219], ["O", 0.6373, 0.7854, 0.8762], ["Y", 0.2607, 0.7433, 0.6357], ["O", 0.8322, 0.7148, 0.6366], ["O", 0.4761, 0.0207, 0.5641], ["O", 0.8612, 0.3734, 0.9807], ["O", 0.4027, 0.5938, 0.8841], ["Pr", 0.077, 0.6437, 0.8844], ["Y", 0.2262, 0.9807, 0.8461], ["Y", 0.547, 0.8853, 0.8187], ["O", 0.1795, 0.8375, 0.8987], ["Pr", 0.7365, 0.7436, 0.9376], ["O", 0.2462, 0.2173, 0.4628], ["Y", 0.9309, 0.4051, 0.527], ["Y", 0.3864, 0.7877, 0.9023], ["O", 0.516, 0.7246, 0.9551], ["Y", 0.6082, 0.2962, 0.5061], ["O", 0.2634, 0.9526, 0.6391], ["O", 0.0515, 0.1575, 0.6974], ["O", 0.1164, 0.3523, 0.7734], ["O", 0.8045, 0.968, 0.9547], ["O", 0.6228, 0.3343, 0.6236]]}, "structure_after_r2scan": {"lattice_angstrom": [[10.88, 0.0, 0.0], [0.0, 10.88, 0.0], [0.0, 0.0, 32.517]], "sites_fractional": [["Si", 0.9894, 0.9752, 0.4179], ["Si", 0.2773, 0.2726, 0.4199], ["Si", 0.9547, 0.4758, 0.4185], ["Si", 0.2796, 0.7684, 0.4259], ["Si", 0.4845, 0.989, 0.4217], ["Si", 0.8063, 0.3071, 0.4184], ["Si", 0.4941, 0.4791, 0.4203], ["Si", 0.7658, 0.7703, 0.4137], ["Si", 0.1234, 0.3821, 0.3806], ["Si", 0.378, 0.1267, 0.3769], ["Si", 0.1345, 0.8675, 0.3774], ["Si", 0.3821, 0.628, 0.3798], ["Si", 0.6358, 0.3742, 0.376], ["Si", 0.8815, 0.1319, 0.3793], ["Si", 0.6222, 0.8842, 0.3764], ["Si", 0.8733, 0.6242, 0.3732], ["Si", 0.0059, 0.2532, 0.3361], ["Si", 0.2516, 0.0007, 0.3356], ["Si", 0.0044, 0.7501, 0.335], ["Si", 0.251, 0.5038, 0.3377], ["Si", 0.5042, 0.2505, 0.3357], ["Si", 0.7536, 0.0076, 0.3364], ["Si", 0.5016, 0.7517, 0.3357], ["Si", 0.7486, 0.5011, 0.3329], ["Si", 0.125, 0.125, 0.2928], ["Si", 0.375, 0.375, 0.2928], ["Si", 0.125, 0.625, 0.2928], ["Si", 0.375, 0.875, 0.2928], ["Si", 0.625, 0.125, 0.2928], ["Si", 0.875, 0.375, 0.2928], ["Si", 0.625, 0.625, 0.2928], ["Si", 0.875, 0.875, 0.2928], ["Si", 0.0, 0.0, 0.2509], ["Si", 0.25, 0.25, 0.2509], ["Si", 0.0, 0.5, 0.2509], ["Si", 0.25, 0.75, 0.2509], ["Si", 0.5, 0.0, 0.2509], ["Si", 0.75, 0.25, 0.2509], ["Si", 0.5, 0.5, 0.2509], ["Si", 0.75, 0.75, 0.2509], ["Si", 0.125, 0.375, 0.2091], ["Si", 0.375, 0.125, 0.2091], ["Si", 0.125, 0.875, 0.2091], ["Si", 0.375, 0.625, 0.2091], ["Si", 0.625, 0.375, 0.2091], ["Si", 0.875, 0.125, 0.2091], ["Si", 0.625, 0.875, 0.2091], ["Si", 0.875, 0.625, 0.2091], ["Si", 0.0, 0.25, 0.1673], ["Si", 0.25, 0.0, 0.1673], ["Si", 0.0, 0.75, 0.1673], ["Si", 0.25, 0.5, 0.1673], ["Si", 0.5, 0.25, 0.1673], ["Si", 0.75, 0.0, 0.1673], ["Si", 0.5, 0.75, 0.1673], ["Si", 0.75, 0.5, 0.1673], ["Si", 0.125, 0.125, 0.1255], ["Si", 0.375, 0.375, 0.1255], ["Si", 0.125, 0.625, 0.1255], ["Si", 0.375, 0.875, 0.1255], ["Si", 0.625, 0.125, 0.1255], ["Si", 0.875, 0.375, 0.1255], ["Si", 0.625, 0.625, 0.1255], ["Si", 0.875, 0.875, 0.1255], ["Si", 0.9994, 0.9994, 0.083], ["Si", 0.2485, 0.2505, 0.0824], ["Si", 0.9978, 0.5005, 0.0839], ["Si", 0.2478, 0.7503, 0.0841], ["Si", 0.5027, 0.9978, 0.0841], ["Si", 0.7453, 0.2523, 0.0853], ["Si", 0.4979, 0.5005, 0.0824], ["Si", 0.749, 0.7501, 0.0819], ["Si", 0.1135, 0.3707, 0.041], ["Si", 0.3807, 0.1241, 0.043], ["Si", 0.1238, 0.8727, 0.0409], ["Si", 0.3652, 0.622, 0.0411], ["Si", 0.6217, 0.3713, 0.0414], ["Si", 0.8637, 0.1229, 0.0445], ["Si", 0.6214, 0.8734, 0.0389], ["Si", 0.8748, 0.6233, 0.0404], ["Si", 0.9579, 0.2649, 0.0018], ["Si", 0.2704, 0.9865, 0.0026], ["Si", 0.0203, 0.727, 0.9978], ["Si", 0.219, 0.5136, 1.0], ["Si", 0.5227, 0.2227, 0.9991], ["Si", 0.7335, 0.0197, 0.9979], ["Si", 0.4641, 0.7699, 0.0001], ["Si", 0.7619, 0.4793, 0.0004], ["O", 0.338, 0.6471, 0.7451], ["Y", 0.6652, 0.9706, 0.5218], ["O", 0.559, 0.1086, 0.8165], ["O", 0.8106, 0.4946, 0.8276], ["Y", 0.0186, 0.0443, 0.5261], ["Y", 0.4346, 0.4422, 0.6006], ["Y", 0.0754, 0.9872, 0.6766], ["O", 0.1011, 0.1084, 0.8887], ["Y", 0.9217, 0.7987, 0.5838], ["O", 0.3277, 0.8148, 0.8261], ["O", 0.2445, 0.3057, 0.5976], ["Y", 0.5125, 0.8042, 0.5927], ["O", 0.1223, 0.5045, 0.6769], ["Y", 0.3741, 0.6111, 0.8139], ["O", 0.7126, 0.4428, 0.5336], ["O", 0.8896, 0.9592, 0.7146], ["Y", 0.7762, 0.932, 0.6556], ["Pr", 0.7525, 0.5226, 0.6075], ["Y", 0.4195, 0.9983, 0.6909], ["Y", 0.7377, 0.6906, 0.8327], ["O", 0.6818, 0.1617, 0.5372], ["O", 0.9435, 0.7196, 0.8256], ["O", 0.3748, 0.4137, 0.8036], ["O", 0.2699, 0.4431, 0.9601], ["O", 0.1534, 0.5637, 0.8225], ["O", 0.3169, 0.8057, 0.5699], ["O", 0.8551, 0.9171, 0.5203], ["O", 0.0005, 0.1917, 0.9614], ["Y", 0.9254, 0.8473, 0.7717], ["Y", 0.2196, 0.2949, 0.5271], ["O", 0.4267, 0.3437, 0.5391], ["O", 0.0648, 0.6729, 0.608], ["O", 0.1198, 0.4742, 0.5374], ["O", 0.9677, 0.7851, 0.9558], ["O", 0.9248, 0.3976, 0.5933], ["O", 0.2865, 0.5754, 0.6002], ["O", 0.0494, 0.0006, 0.4613], ["Y", 0.2845, 0.4707, 0.7138], ["O", 0.9618, 0.5339, 0.4645], ["O", 0.5503, 0.5058, 0.4647], ["O", 0.5425, 0.8081, 0.5228], ["O", 0.4341, 0.7907, 0.6591], ["O", 0.8371, 0.6384, 0.8956], ["O", 0.4076, 0.9849, 0.8778], ["Y", 0.6171, 0.142, 0.5996], ["O", 0.4651, 0.2716, 0.9572], ["Y", 0.9696, 0.5249, 0.7892], ["Pr", 0.3484, 0.934, 0.5135], ["Pr", 0.5396, 0.7265, 0.7235], ["O", 0.0174, 0.2369, 0.5205], ["O", 0.2136, 0.081, 0.5411], ["O", 0.2621, 0.1649, 0.8115], ["O", 0.1263, 0.7893, 0.6951], ["O", 0.7313, 0.7212, 0.4587], ["Y", 0.3074, 0.1103, 0.6012], ["O", 0.7353, 0.8809, 0.7947], ["O", 0.3643, 0.8774, 0.984], ["O", 0.7333, 0.1311, 0.6532], ["Y", 0.6378, 0.6264, 0.5146], ["Y", 0.1995, 0.6605, 0.5428], ["O", 0.883, 0.8656, 0.4249], ["O", 0.9621, 0.9621, 0.6198], ["O", 0.8398, 0.4899, 0.6716], ["O", 0.0568, 0.4075, 0.8907], ["Y", 0.4261, 0.232, 0.7808], ["O", 0.6242, 0.9158, 0.6994], ["O", 0.2453, 0.7265, 0.4717], ["Y", 0.1629, 0.2728, 0.9268], ["Y", 0.9278, 0.747, 0.489], ["Pr", 0.6996, 0.0677, 0.7468], ["Y", 0.4453, 0.4559, 0.9197], ["O", 0.3863, 0.376, 0.425], ["O", 0.7727, 0.2919, 0.4656], ["O", 0.5121, 0.1445, 0.7272], ["O", 0.4413, 0.8897, 0.7534], ["O", 0.6066, 0.3677, 0.8906], ["O", 0.0978, 0.9411, 0.7914], ["Y", 0.0412, 0.9861, 0.9358], ["Y", 0.5649, 0.291, 0.6833], ["O", 0.4593, 0.1501, 0.6438], ["O", 0.8324, 0.6586, 0.5396], ["O", 0.3295, 0.3068, 0.888], ["O", 0.3752, 0.8864, 0.4327], ["O", 0.6272, 0.1202, 0.9844], ["Y", 0.2432, 0.8361, 0.7553], ["Y", 0.1953, 0.3645, 0.8334], ["O", 0.5604, 0.6092, 0.5809], ["O", 0.7329, 0.2697, 0.7234], ["O", 0.4438, 0.4547, 0.675], ["O", 0.0677, 0.8069, 0.5314], ["Pr", 0.8773, 0.283, 0.6716], ["O", 0.7033, 0.5369, 0.9593], ["Y", 0.1411, 0.1766, 0.7517], ["O", 0.5326, 0.0354, 0.4657], ["Pr", 0.8126, 0.4278, 0.8934], ["O", 0.6788, 0.9308, 0.5926], ["O", 0.1226, 0.6218, 0.984], ["O", 0.5606, 0.685, 0.7968], ["Pr", 0.4995, 0.1762, 0.885], ["O", 0.2098, 0.059, 0.9648], ["O", 0.2947, 0.284, 0.7324], ["Y", 0.1145, 0.4579, 0.6105], ["Y", 0.9667, 0.6432, 0.6795], ["O", 0.922, 0.6636, 0.744], ["O", 0.2383, 0.0128, 0.7231], ["O", 0.6112, 0.7957, 0.8778], ["Y", 0.2435, 0.756, 0.6376], ["O", 0.8172, 0.7311, 0.6384], ["O", 0.4639, 0.0264, 0.5647], ["O", 0.8636, 0.3741, 0.9845], ["O", 0.3685, 0.6072, 0.8841], ["Pr", 0.0622, 0.659, 0.8803], ["Y", 0.2103, 0.993, 0.8462], ["Y", 0.5248, 0.8997, 0.8188], ["O", 0.166, 0.8484, 0.8994], ["Pr", 0.7238, 0.7562, 0.9375], ["O", 0.2441, 0.2206, 0.4635], ["Y", 0.9175, 0.4038, 0.5249], ["Y", 0.3787, 0.8, 0.9021], ["O", 0.5068, 0.716, 0.9558], ["Y", 0.5982, 0.3109, 0.5053], ["O", 0.2495, 0.9664, 0.6405], ["O", 0.0466, 0.1803, 0.6929], ["O", 0.0621, 0.3437, 0.7834], ["O", 0.7996, 0.9666, 0.9573], ["O", 0.6189, 0.3491, 0.619]]}, "definitions": "The barrier for holes is the channel's valence edge less the insulator's, and that for electrons is the insulator's conduction edge less the channel's. By our own rule, the glass's valence edge passes over one filled level for every 20 anions, which in oxides usually puts it 0.2 to 0.7 eV under the highest, and with nitrogen can put it further. Its conduction edge passes over up to as many empty levels that are spread over fewer than ten atoms.", "run_times": ["r²SCAN and HSE06 on the channel's crystal in our DFT code (8 atoms): 26 s on 16 vCPUs (Intel Xeon).", "melt, quench and vibrations of the glass with PET-MAD, 6 runs (100 atoms): 2,038 to 2,684 s each on 4 vCPUs (AMD EPYC).", "r²SCAN relaxation of the glass in our DFT code, 6 runs (100 atoms): 202 to 702 s each on 16 vCPUs (AMD EPYC).", "levels of the glass in our DFT code, once with HSE06 and twice with dielectric-dependent PBE0, 6 runs (100 atoms): 234 to 413 s each on 16 vCPUs (AMD EPYC, Intel Xeon).", "melt and quench of the insulator on the channel with PET-MAD, 10 runs (214 atoms): 540 to 1,103 s each on 16 vCPUs (AMD EPYC, Intel Xeon).", "r²SCAN relaxation of the stack in our DFT code, 10 runs (214 atoms): 130 to 436 s each on 16 vCPUs (AMD EPYC, Intel Xeon)."]}